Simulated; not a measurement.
{"series": "Responses to fields and strains: ZrO2 with 2 X on cation sites and 1 anion vacancy, in a cell of 32 formula units, with the dopants in quasi-random arrangement 3, stress-free", "what_changes": "the element X", "about": "These values are gathered from the members' own records, and the series may have further members that aren't given here. A pair of members is compared in the methods that have both. The methods disagree on it if two put it in opposite orders, each by more than any stated margin, and it's otherwise too close to tell if one is within that margin. Signs are counted likewise. A percentage is null where the mean size is within the margin. Agreement between methods doesn't show that they're right.", "quantities": [{"quantity": "the polar phase's mean static permittivity", "methods_and_checks": ["DFT, for one domain at 0 K, from structures that the learned potential PET-MAD proposed. Each functional has its own relaxations. Against measurements, the static permittivity of stress-free cells in r²SCAN+rVV10 had errors of −31 to +145% (8 values) in HfO2 and its alloys and −11 to +27% (6 values) in ZrO2 and its alloys."], "members": [{"member": "Al", "r²SCAN+rVV10": 26.9, "r²SCAN": 27.7, "PBEsol": 28.0, "LDA": 26.8, "HSE06": 26.5}, {"member": "Y", "r²SCAN+rVV10": 25.3, "r²SCAN": 26.0, "PBEsol": 26.5, "LDA": 25.1, "HSE06": 25.0}, {"member": "La", "r²SCAN+rVV10": 28.8, "r²SCAN": 29.3, "PBEsol": 30.3, "LDA": 29.1, "HSE06": 27.9}], "agreement": {"margin": 0.3, "all methods": {"on_each_member's_sign": {"agree": 3, "disagree": 0}, "on_each_pair's_order": {"agree": 3, "disagree": 0}}, "r²SCAN against r²SCAN+rVV10": {"on_each_member's_sign": {"agree": 3, "disagree": 0}, "on_each_pair's_order": {"agree": 3, "disagree": 0}, "mean_difference": 0.667, "mean_absolute_difference_as_percent_of_the_mean_size": 2.5, "mean_absolute_difference_in_changes_between_members_as_percent_of_their_mean_size": 8.6}, "PBEsol against r²SCAN+rVV10": {"on_each_member's_sign": {"agree": 3, "disagree": 0}, "on_each_pair's_order": {"agree": 3, "disagree": 0}, "mean_difference": 1.27, "mean_absolute_difference_as_percent_of_the_mean_size": 4.7, "mean_absolute_difference_in_changes_between_members_as_percent_of_their_mean_size": 11.4}, "LDA against r²SCAN+rVV10": {"on_each_member's_sign": {"agree": 3, "disagree": 0}, "on_each_pair's_order": {"agree": 3, "disagree": 0}, "mean_difference": 0.0, "mean_absolute_difference_as_percent_of_the_mean_size": 0.7, "mean_absolute_difference_in_changes_between_members_as_percent_of_their_mean_size": 14.3}, "HSE06 against r²SCAN+rVV10": {"on_each_member's_sign": {"agree": 3, "disagree": 0}, "on_each_pair's_order": {"agree": 3, "disagree": 0}, "mean_difference": -0.533, "mean_absolute_difference_as_percent_of_the_mean_size": 2.0, "mean_absolute_difference_in_changes_between_members_as_percent_of_their_mean_size": 17.1}}}, {"quantity": "the polar phase's e33, in C/m²", "methods_and_checks": ["DFT, for one domain at 0 K, from structures that the learned potential PET-MAD proposed. Each functional has its own relaxations. Signs are for an axis along the polarisation, as counted from the fluorite structure. This quantity wasn't checked against measurements in HfO2 or ZrO2."], "members": [{"member": "Al", "r²SCAN+rVV10": -1.82, "r²SCAN": -1.59, "PBEsol": -1.84, "LDA": -2.06, "HSE06": -1.5}, {"member": "Y", "r²SCAN+rVV10": -1.32, "r²SCAN": -1.13, "PBEsol": -1.24, "LDA": -1.44, "HSE06": -1.03}, {"member": "La", "r²SCAN+rVV10": -1.35, "r²SCAN": -1.12, "PBEsol": -1.16, "LDA": -1.19, "HSE06": -0.97}], "agreement": {"margin": 0.015, "all methods": {"on_each_member's_sign": {"agree": 3, "disagree": 0}, "on_each_pair's_order": {"agree": 2, "disagree": 1}}, "r²SCAN against r²SCAN+rVV10": {"on_each_member's_sign": {"agree": 3, "disagree": 0}, "on_each_pair's_order": {"agree": 2, "disagree": 0, "too_close_to_tell": 1}, "mean_difference": 0.217, "mean_absolute_difference_as_percent_of_the_mean_size": 14.5, "mean_absolute_difference_in_changes_between_members_as_percent_of_their_mean_size": 8.0}, "PBEsol against r²SCAN+rVV10": {"on_each_member's_sign": {"agree": 3, "disagree": 0}, "on_each_pair's_order": {"agree": 2, "disagree": 1}, "mean_difference": 0.0833, "mean_absolute_difference_as_percent_of_the_mean_size": 6.5, "mean_absolute_difference_in_changes_between_members_as_percent_of_their_mean_size": 42.0}, "LDA against r²SCAN+rVV10": {"on_each_member's_sign": {"agree": 3, "disagree": 0}, "on_each_pair's_order": {"agree": 2, "disagree": 1}, "mean_difference": -0.0667, "mean_absolute_difference_as_percent_of_the_mean_size": 11.6, "mean_absolute_difference_in_changes_between_members_as_percent_of_their_mean_size": 80.0}, "HSE06 against r²SCAN+rVV10": {"on_each_member's_sign": {"agree": 3, "disagree": 0}, "on_each_pair's_order": {"agree": 2, "disagree": 1}, "mean_difference": 0.33, "mean_absolute_difference_as_percent_of_the_mean_size": 22.0, "mean_absolute_difference_in_changes_between_members_as_percent_of_their_mean_size": 18.0}}}, {"quantity": "the polar phase's d33 with its plane clamped, in pm/V", "methods_and_checks": ["DFT, for one domain at 0 K, from structures that the learned potential PET-MAD proposed. Each functional has its own relaxations. Signs are for an axis along the polarisation, as counted from the fluorite structure. This quantity wasn't checked against measurements in HfO2 or ZrO2."], "members": [{"member": "Al", "r²SCAN+rVV10": -4.84, "r²SCAN": -4.19, "PBEsol": -5.26, "LDA": -5.86, "HSE06": -3.84}, {"member": "Y", "r²SCAN+rVV10": -3.48, "r²SCAN": -2.97, "PBEsol": -3.39, "LDA": -3.79, "HSE06": -2.61}, {"member": "La", "r²SCAN+rVV10": -3.57, "r²SCAN": -2.96, "PBEsol": -3.1, "LDA": -2.91, "HSE06": -2.48}], "agreement": {"margin": 0.05, "all methods": {"on_each_member's_sign": {"agree": 3, "disagree": 0}, "on_each_pair's_order": {"agree": 2, "disagree": 1}}, "r²SCAN against r²SCAN+rVV10": {"on_each_member's_sign": {"agree": 3, "disagree": 0}, "on_each_pair's_order": {"agree": 2, "disagree": 0, "too_close_to_tell": 1}, "mean_difference": 0.59, "mean_absolute_difference_as_percent_of_the_mean_size": 14.9, "mean_absolute_difference_in_changes_between_members_as_percent_of_their_mean_size": 10.3}, "PBEsol against r²SCAN+rVV10": {"on_each_member's_sign": {"agree": 3, "disagree": 0}, "on_each_pair's_order": {"agree": 2, "disagree": 1}, "mean_difference": 0.0467, "mean_absolute_difference_as_percent_of_the_mean_size": 8.2, "mean_absolute_difference_in_changes_between_members_as_percent_of_their_mean_size": 65.4}, "LDA against r²SCAN+rVV10": {"on_each_member's_sign": {"agree": 3, "disagree": 0}, "on_each_pair's_order": {"agree": 2, "disagree": 1}, "mean_difference": -0.223, "mean_absolute_difference_as_percent_of_the_mean_size": 16.7, "mean_absolute_difference_in_changes_between_members_as_percent_of_their_mean_size": 123.5}, "HSE06 against r²SCAN+rVV10": {"on_each_member's_sign": {"agree": 3, "disagree": 0}, "on_each_pair's_order": {"agree": 2, "disagree": 1}, "mean_difference": 0.987, "mean_absolute_difference_as_percent_of_the_mean_size": 24.9, "mean_absolute_difference_in_changes_between_members_as_percent_of_their_mean_size": 16.2}}}, {"quantity": "the tetragonal phase's mean static permittivity", "methods_and_checks": ["DFT, for one domain at 0 K, from structures that the learned potential PET-MAD proposed. Each functional has its own relaxations. Against measurements, the static permittivity of stress-free cells in r²SCAN+rVV10 had errors of −31 to +145% (8 values) in HfO2 and its alloys and −11 to +27% (6 values) in ZrO2 and its alloys."], "members": [{"member": "Al", "r²SCAN+rVV10": 41.5, "r²SCAN": 47.1, "PBEsol": 44.3, "LDA": 36.4, "HSE06": 45.4}, {"member": "Y", "r²SCAN+rVV10": 40.8, "r²SCAN": 46.6, "PBEsol": 43.3, "LDA": 35.7, "HSE06": 43.4}, {"member": "La", "note": "In HSE06 the tetragonal cell has distorted with the cell's own period, and only 72% of the Hf and Zr that could have eight bonds keep them. That can halve its permittivity. The other methods are in a less distorted form. The tetragonal phase's ions don't respond linearly to fields of ±1 MV/cm in r²SCAN+rVV10, so its linear values may hold only for much smaller ones.", "r²SCAN+rVV10": 57.6, "r²SCAN": 65.3, "PBEsol": 53.4, "LDA": 40.9, "HSE06": 64.3}], "agreement": {"margin": 0.4, "all methods": {"on_each_member's_sign": {"agree": 3, "disagree": 0}, "on_each_pair's_order": {"agree": 3, "disagree": 0}}, "r²SCAN against r²SCAN+rVV10": {"on_each_member's_sign": {"agree": 3, "disagree": 0}, "on_each_pair's_order": {"agree": 3, "disagree": 0}, "mean_difference": 6.37, "mean_absolute_difference_as_percent_of_the_mean_size": 13.7, "mean_absolute_difference_in_changes_between_members_as_percent_of_their_mean_size": 12.5}, "PBEsol against r²SCAN+rVV10": {"on_each_member's_sign": {"agree": 3, "disagree": 0}, "on_each_pair's_order": {"agree": 3, "disagree": 0}, "mean_difference": 0.367, "mean_absolute_difference_as_percent_of_the_mean_size": 6.8, "mean_absolute_difference_in_changes_between_members_as_percent_of_their_mean_size": 41.7}, "LDA against r²SCAN+rVV10": {"on_each_member's_sign": {"agree": 3, "disagree": 0}, "on_each_pair's_order": {"agree": 3, "disagree": 0}, "mean_difference": -8.97, "mean_absolute_difference_as_percent_of_the_mean_size": 19.2, "mean_absolute_difference_in_changes_between_members_as_percent_of_their_mean_size": 69.0}, "HSE06 against r²SCAN+rVV10": {"on_each_member's_sign": {"agree": 3, "disagree": 0}, "on_each_pair's_order": {"agree": 3, "disagree": 0}, "mean_difference": 4.4, "mean_absolute_difference_as_percent_of_the_mean_size": 9.4, "mean_absolute_difference_in_changes_between_members_as_percent_of_their_mean_size": 24.4}}}, {"quantity": "the monoclinic phase's mean static permittivity", "methods_and_checks": ["DFT, for one domain at 0 K, from structures that the learned potential PET-MAD proposed. Each functional has its own relaxations. Against measurements, the static permittivity of stress-free cells in r²SCAN+rVV10 had errors of −31 to +145% (8 values) in HfO2 and its alloys and −11 to +27% (6 values) in ZrO2 and its alloys."], "members": [{"member": "Al", "r²SCAN+rVV10": 19.3, "r²SCAN": 19.7, "PBEsol": 20.7, "LDA": 19.3, "HSE06": 19.1}, {"member": "Y", "r²SCAN+rVV10": 19.4, "r²SCAN": 19.8, "PBEsol": 20.3, "LDA": 19.1, "HSE06": 19.0}, {"member": "La", "r²SCAN+rVV10": 20.6, "r²SCAN": 21.1, "PBEsol": 21.5, "LDA": 20.2, "HSE06": 20.3}], "agreement": {"margin": 0.2, "all methods": {"on_each_member's_sign": {"agree": 3, "disagree": 0}, "on_each_pair's_order": {"agree": 2, "disagree": 0, "too_close_to_tell": 1}}, "r²SCAN against r²SCAN+rVV10": {"on_each_member's_sign": {"agree": 3, "disagree": 0}, "on_each_pair's_order": {"agree": 2, "disagree": 0, "too_close_to_tell": 1}, "mean_difference": 0.433, "mean_absolute_difference_as_percent_of_the_mean_size": 2.2, "mean_absolute_difference_in_changes_between_members_as_percent_of_their_mean_size": 7.7}, "PBEsol against r²SCAN+rVV10": {"on_each_member's_sign": {"agree": 3, "disagree": 0}, "on_each_pair's_order": {"agree": 2, "disagree": 0, "too_close_to_tell": 1}, "mean_difference": 1.07, "mean_absolute_difference_as_percent_of_the_mean_size": 5.4, "mean_absolute_difference_in_changes_between_members_as_percent_of_their_mean_size": 38.5}, "LDA against r²SCAN+rVV10": {"on_each_member's_sign": {"agree": 3, "disagree": 0}, "on_each_pair's_order": {"agree": 2, "disagree": 0, "too_close_to_tell": 1}, "mean_difference": -0.233, "mean_absolute_difference_as_percent_of_the_mean_size": 1.2, "mean_absolute_difference_in_changes_between_members_as_percent_of_their_mean_size": 30.8}, "HSE06 against r²SCAN+rVV10": {"on_each_member's_sign": {"agree": 3, "disagree": 0}, "on_each_pair's_order": {"agree": 2, "disagree": 0, "too_close_to_tell": 1}, "mean_difference": -0.3, "mean_absolute_difference_as_percent_of_the_mean_size": 1.5, "mean_absolute_difference_in_changes_between_members_as_percent_of_their_mean_size": 15.4}}}]}